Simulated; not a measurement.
{"formula": "LiYb(CN2)2", "space_group": "Pbcn", "property": "effective masses", "method": {"name": "r²SCAN without spin–orbit coupling or phonons, as the bare bands' conductivity masses, averaged over each edge's carriers at 300 K", "program": "The DFT code and BoltzTraP2 26.3.1", "known_error": "We have no test on magnets or on bands as narrow as its electrons', whose masses depend strongly on the functional, and whose real carriers often hop as small polarons."}, "notes": ["A carrier's mass is the harmonic mean over directions.", "The distance to the next band is the least at one k-point, among the states within 0.1 eV of the edge.", "A density-of-states mass is that of one band with both spins which would hold as many carriers.", "Spin–orbit coupling on its heavy atoms can change the masses markedly.", "The moments are held in their order, which a real crystal may have lost at 300 K. Another order, even of nearly the same energy, can halve or double a heavy mass.", "The remaining notes are on the crystal's structure and ground state.", "r²SCAN binds trivalent Yb too weakly, by about 0.6 eV for each Yb atom beyond its usual error, and divalent YbCl₂ by 0.4, in our tests against measurement. It also puts Yb's filled 4f levels too high, which narrows the gap of a compound of divalent Yb or closes it.", "Beside the open 4f shell of trivalent Ce, Eu or Yb, the gap in r²SCAN usually opens at the 4f levels, and was 4 to 8 times too narrow in our tests on five oxides.", "r²SCAN can choose the wrong magnetic order, or give one to a crystal that really has none."], "caution": "Some of these results are doubtful; see the notes after them.", "values": {"electron_mass_mₑ": 7.8, "electron_masses_by_direction_mₑ": {"along a": 3.5, "along b": 13, "along c": 35}, "electron_density_of_states_mass_mₑ": 7.6, "effective_density_of_conduction_states_at_300_K_per_cm3": 5.2e+20, "conduction_bottom_at": "Γ", "distance_to_the_next_conduction_band_of_its_spin_eV": 0.0, "distance_to_the_conduction_bottom_of_the_other_spin_eV": 3.8, "hole_mass_mₑ": 1.8, "hole_masses_by_direction_mₑ": {"along c": 1.6, "along b": 1.9, "along a": 1.9}, "hole_density_of_states_mass_mₑ": 1.1, "effective_density_of_valence_states_at_300_K_per_cm3": 3e+19, "valence_top_at": "Γ", "distance_to_the_next_valence_band_of_its_spin_eV": 0.02, "distance_to_the_valence_top_of_the_other_spin_eV": 0.06}, "structure": {"cell": {"a": 9.807, "b": 6.863, "c": 5.988}, "sites": [["Li", "4c", 0, 0.108, 0.25], ["Yb", "4c", 0, 0.6376, 0.25], ["C", "8d", 0.2478, 0.1142, 0.5792], ["N", "8d", 0.1241, 0.1205, 0.5845], ["N", "8d", 0.1265, 0.3929, 0.0739]], "relaxed_in": "r²SCAN", "starting_structure": "a calculated one from the Materials Project"}, "ground_state": {"method": "r²SCAN", "program": "dft", "energy_above_hull_meV_per_atom": 0, "magnetic_order": "ferromagnetic", "kind_of_order_is_decided_in_this_method": false}, "notes_on_the_results": {"notes": ["The gap of these bands, 0.21 eV, is well under HSE06's, 2.97, so their edges may be other states than the real ones, or have other shapes.", "The remaining notes are on the crystal's structure and ground state.", "Learned potentials relaxed some other structures of this formula and put them higher, and DFT didn't calculate them, so one may still be lower.", "The magnetic order is undecided, since the lowest states are too close to rank with confidence.", "The gap depends on the order: in r²SCAN and on the same k-points, another state, with opposed spins and no net moment, has a gap that is 0.09 eV wider.", "A distortion to a lower symmetry shifts atoms by up to 0.07 Å, which is averaged out in the structure that is given."]}, "run_times": {"this_property": ["r²SCAN single point with band energies, 5 runs (32 atoms, 96 k-points, spin-polarised): from 9.5 min (bands at 42 k-points) to 18 min (bands at 320 k-points) on 16 vCPUs (AMD EPYC), summing to 69 min.", "BoltzTraP2, band interpolation and Boltzmann transport (32 atoms, 12 bands, 546 irreducible k-points): 7 s on 4 vCPUs (AMD EPYC).", "Together these used 18 vCPU-hours."]}}